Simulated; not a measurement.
{"formula": "LaMgIr", "space_group": "P-62m", "property": "orbital make-up of the electronic states", "method": {"name": "r²SCAN, with Löwdin's projections of the states", "program": "our DFT code", "known_error": "In our tests on 61 crystals, our DFT code and VASP agreed within 0.05 eV on a centre and 1 point on a share nine times in ten, but another choice of orbitals often changes a share by 10 to 60% of itself, and typically moves a centre by 0.1 eV, or by 0.3 for an early metal's d and 0.7 for a metal's p."}, "notes": ["Our DFT code projects the states on free atoms' orbitals, made orthogonal by Löwdin's method, and our own script averages over energy, so counts and shares are approximate.", "A shell's centre is the mean energy of the middle 80% of its filled states, over all its element's atoms, and its marks are the means around their 10% and 90% points. Its count includes its share of the bonds, so a formally empty shell has one too.", "Energies are from the Fermi level, and states are counted down to −12 eV, or −17 for La 5d. A shell may have gaps between its marks, so its centre is a mean and needn't be a level. Weight in a distant band can pull a mark far out, and the centre too.", "Densities of states are of both spins, and are converged to about 5%, except beside narrow peaks and in dips. Those at the Fermi level are averaged over about 0.1 eV, so beside a steep edge they take in its tail.", "The rest of the states lies in shells that aren't named, such as most elements' outer s, or in no orbital, as between the atoms. Most metals' empty p shells aren't projected on, so their neighbours' counts and shares take in part of that weight.", "The d shell of La is wide enough to take in part of the neighbours' states, so its weight in the filled states and at the Fermi level can be too high.", "The f shell of La is empty in the free atom, so its count is mixed in from other states, and its weight in the filled states and at the Fermi level depends much on the projection.", "These states are calculated without spin–orbit coupling, which would split Ir 5d."], "caution": "The crystal's structure or ground state is in some doubt; see the notes after the results.", "values": {"filled_shells": {"La 5d": {"electrons_per_atom": 2.4, "centre_eV": -2.51, "lower_mark_eV": -4.1, "upper_mark_eV": -0.4}, "La 4f": {"electrons_per_atom": 0.2, "centre_eV": -1.89, "lower_mark_eV": -3.0, "upper_mark_eV": -0.5}, "Ir 5d": {"electrons_per_atom": 8.3, "centre_eV": -2.27, "lower_mark_eV": -3.2, "upper_mark_eV": -1.5}}, "states_at_the_fermi_level_per_eV_per_atom": 0.53, "mean_states_per_eV_per_atom_in_ranges_from_the_fermi_level": {"−1.5 to 0 eV": 0.43, "−0.3 to 0 eV": 0.47, "0 to 0.3 eV": 0.49, "0 to 1.5 eV": 0.7}, "shares_at_the_fermi_level_percent": {"La 5d": 48, "Ir 5d": 17, "La 4f": 4, "the rest": 31}, "states_at_the_fermi_level_per_eV_per_atom_of_its_element": {"La 5d": 0.77, "La 4f": 0.07, "Ir 5d": 0.26}}, "structure": {"cell": {"a": 7.462, "c": 4.191}, "sites": [["La", "3f", 0.4146, 0, 0], ["Mg", "3g", 0.764, 0, 0.5], ["Ir", "1a", 0, 0, 0], ["Ir", "2d", "1/3", "2/3", 0.5]], "relaxed_in": "r²SCAN", "starting_structure": "a calculated one from the Open Quantum Materials Database"}, "ground_state": {"method": "r²SCAN", "program": "our DFT code", "energy_above_hull_meV_per_atom": 11, "magnetic_order": "none"}, "notes_on_the_results": {"notes": ["Within 1.5 eV of the Fermi level the density of states, per eV and atom and averaged over about 0.1 eV, is highest (0.90) at +0.70 eV. Within 1.5 eV of the Fermi level it is lowest (0.28) at −1.25 eV.", "The remaining notes are on the crystal's structure and ground state.", "The crystal lies 11 meV per atom above another structure of this formula, one built by analogy with a form of LaMgRh, in space group Pnma."]}, "run_times": {"this_property": ["Our DFT code, r²SCAN single point with density of states (9 atoms, 324 k-points, 1,600-point k-mesh for the density of states): 13 s on 16 vCPUs (AMD EPYC)."]}}